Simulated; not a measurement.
{"property": "core-level binding energies and their shifts (XPS)", "surface": "Si₀.₅Ge₀.₅(100)-(2×1), with one H on each dimer atom", "species": "IMe (1,3-dimethylimidazol-2-ylidene), adsorbed whole. 1 of its C is bonded to 1 Si of the surface. Within the slab 1 Ge–Si bond opened.", "structure_from": "r²SCAN+rVV10 in our DFT code relaxed it, after a search with a learned potential. It's the lowest structure found in which the adsorbate stays whole, but the search also met a lower product of a reaction. In that functional it lies at -0.74 eV from the clean slab and the free adsorbate.", "series": ["Core levels after adsorption of IMe on H-ended (100) faces, changing the semiconductor"], "slab": "The slab was cut from the bulk crystal, with 7 atomic layers and an H-capped back. The lowest 2 layers and their H are held. Here its cell has 28 Si, 28 Ge, 32 H, 5 C and 2 N in all, on 1.22 nm², which makes 0.82 of the added species per nm². The alloy is one random arrangement, with each layer half Ge and every dimer Si–Ge, whereas Ge gathers at a real face.", "definition": "A binding energy is the energy that takes one electron out of that atom's core shell, with the other electrons relaxed and the nuclei held, as in the main line of an X-ray photoelectron spectrum (XPS). It counts from the clean face's vacuum level, with the substrate's own lines held where they are on the clean face, as spectra are aligned in practice. A measured spectrum counts from the sample's Fermi level, and so lies several eV lower, so it's the distances between the lines here, the substrate's included, that compare with one. A shift is this line less the other, so that a positive one is a higher binding energy. Its initial-state part is the change in the depth of the shell's Kohn–Sham level without a hole, and its final-state part is the rest, which is negative where the hole is better screened. Satellites, multiplets and vibrations are left out.", "method": "Plane-wave PAW DFT in VASP 6.6.1, in r²SCAN, HSE06 and PBEsol, all on that one structure, with a cutoff of 450 eV, real-space projectors, Gaussian smearing of 0.05 eV, a shifted 2×2 mesh, and the Coulomb kernel cut off across the vacuum. The PAW files are Si_GW, Ge_d, H, C and N_GW. Each energy is the difference of two self-consistent total energies, with and without the hole (ΔSCF). The hole is spherical and has no spin, and the rest of the core is frozen. The runs have no spin. The electron leaves the slab. Our own classical correction turns the thin slab, with a hole in every cell, into a thick solid with one hole. It treats the hole as a charge in a layered dielectric (after Komsa and Pasquarello, Phys. Rev. Lett. 110, 095505, 2013), whose permittivity is the slab's own answer to a field in r²SCAN. With a hole the bands' fillings are held, with few or no empty bands, so VASP's warnings of too few bands and of their order are expected. The energy is minimised until a step gains under 3 meV, or for at most 16 steps (twice, if those still gain over 30), in PBEsol from the ground state's orbitals, and then in each other functional from the last one's. That aims at the state which grows out of the ground state, though where the hole pulls an empty level down, electrons can drift into it. Ge's 3d shell is in the valence, so a hole in its 3p shell stands in for one in 3d. HSE06 took one point of that mesh, plus r²SCAN's change from there to the whole mesh. Charges are Bader's, from critic2, and count the hole's own. They're only a rough guide to a shift, since a hole makes its atom's basin swell, and the border between two atoms of one element moves easily. So a species' gain of Bader electrons overstates what the hole draws from the slab, most of all where its atom is bonded to the surface. A bond here is a distance within about 0.4 Å of the sum of two covalent radii.", "scale": "The calculation gives only differences, so each functional is made to match one measured line of each element, which no shift depends on: C 1s at 290.84 eV in CH4 gas (as given by Wang and Chong, 2025); N 1s at 405.52 eV in NH3 gas (as given by Jana and Herbert, 2023); Si 2p3/2 at 107.1 eV in SiH4 gas (our estimate from the 107.3 eV that Ozaki et al., 2016 give for Si 2p, which we take for the doublet's centre); Ge 3d5/2 at 36.85 eV in GeH4 gas (our estimate from the unresolved doublet's 36.9 eV in Perry and Jolly, 1973, on a later calibration).", "known_errors": "Our lab check was on bare and ended faces of Si, Ge, diamond and SiC, small organic molecules on Si and Ge, and bare III–V faces. r²SCAN missed 31 measured shifts between two lines of one element in one sample by 0.12 eV on average, or 25% of their mean size (HSE06 by 0.12 eV and PBEsol by 0.14 eV), and by 0.6 at most, and had the right sign in 24 of the 25 of 0.2 eV or more. It missed 6 distances between lines of unlike elements by 0.17 eV on average, or 0.06% (HSE06 by 0.16 eV and PBEsol by 0.24 eV), and by 0.3 at most. In a change of those from one species or surface to another it missed by 0.23 eV, or 25% of the changes' mean size. That met our own marks. On the molecules by which we chose the PAW files, r²SCAN's shifts differed on average from those of all-electron PySCF, whose whole core relaxes, by 0.05 eV for C (1%; 10 molecules; 0.03 eV in the final-state part alone), 0.04 eV for N (1%; 8 molecules; 0.02 eV in the final-state part alone), 0.18 eV for Si (7%; 6 molecules; 0.11 eV in the final-state part alone) and 0.04 eV for Ge (1%; 5 molecules; 0.10 eV in the final-state part alone). In tests on a few insulators and semiconductors, a line moved by 0.03 eV on average and 0.16 at most with the holes twice as far apart, at the same coverage (21 holes, in PBEsol); by 0.03 eV on average and 0.10 at most with a thicker slab (9 holes, in PBEsol); by 0.01 eV on average and 0.08 at most with a finer k-mesh (15 holes, in PBEsol); by 0.03 eV on average and 0.13 at most with a cutoff of 600 eV and exact projectors (9 holes, in r²SCAN). Between our thin slabs of one compound, the distance of the substrate's own lines from each other varies by up to about 0.4 eV (0.7 in SrTiO₃). No shift of a surface species from a free molecule was checked against measurements, and such a one also has the error of the face's vacuum level. The lines are for this coverage, and include the field of the species in the other cells. In three PBEsol tests outside metals, a quarter of the coverage moved a line by 0.14 to 0.37 eV, or 14 to 27% of the species' change to the vacuum level. A line also depends on its structure: bonds 0.02 Å shorter moved one molecule's Hf 4f by 0.22 eV.", "substrate": {"about": "Its own lines are of a hole on one atom near the clean slab's middle, which is only 4 Å under its outermost atoms, moved by their initial-state shifts to the mean of that element's atoms there.", "binding_energy_eV": {"Si 2p3/2": {"r²SCAN": 103.95, "HSE06": 104.0, "PBEsol": 104.08}, "Ge 3d5/2": {"r²SCAN": 33.63, "HSE06": 33.68, "PBEsol": 33.69}}, "standard_deviation_of_those_atoms'_levels_in_r²SCAN_eV": {"Si": 0.18, "Ge": 0.12}, "electronic_permittivity_in_the_slab's_middle_in_r²SCAN": 12.7, "change_of_the_vacuum_level_from_the_clean_face's_in_r²SCAN_eV": -1.66}, "lines": [{"line": "C 1s", "atom": "C1", "which_is": "C in IMe, bonded to 2 N, and to Si of the surface", "atoms_like_it_with_itself": 1, "bond_lengths_ang": {"N": [1.35, 1.36], "surface Si": [1.92]}, "height_over_the_clean_face's_outermost_heavy_atom_ang": 1.8, "rerun": "So r²SCAN and HSE06 were run again from r²SCAN's own ground state, which stops sooner, with less of that transfer, and those are the values here. Where a transfer is real, the first value may be the better one. PBEsol's correction for the images takes the new dipole too. At first r²SCAN gave 291.59 eV.", "doubt": "Its energy was slow to settle, probably as electrons drifted into a level that the hole pulls down. So every functional's value may include some or all of that transfer, and a measured line may be split, or lie higher. ", "binding_energy_eV": {"r²SCAN": 291.8, "HSE06": 291.97, "PBEsol": 291.73}, "shifts": [{"from": "free IMe's C bonded to 2 N", "eV": {"r²SCAN": 1.75, "HSE06": 1.73, "PBEsol": 1.54}, "initial-state_part_in_r²SCAN_eV": 3.79, "final-state_part_in_r²SCAN_eV": -2.04}], "in_r²SCAN": {"bader_charge_without_and_with_the_hole_e": [0.51, -0.34], "species'_gain_of_bader_electrons_with_the_hole": 0.36, "correction_for_the_hole's_images_already_included_eV": 2.77}}, {"line": "N 1s", "atom": "N2", "which_is": "N in IMe, bonded to 3 C", "atoms_like_it_with_itself": 2, "bond_lengths_ang": {"C": [1.36, 1.37, 1.46]}, "height_over_the_clean_face's_outermost_heavy_atom_ang": 2.5, "doubt": "Its energy was slow to settle, probably as electrons drifted into a level that the hole pulls down. So every functional's value may include some or all of that transfer, and a measured line may be split, or lie higher. ", "binding_energy_eV": {"r²SCAN": 406.53, "HSE06": 406.65, "PBEsol": 406.53}, "shifts": [{"from": "free IMe's N bonded to 3 C", "eV": {"r²SCAN": 0.73, "HSE06": 0.8, "PBEsol": 0.56}, "initial-state_part_in_r²SCAN_eV": 2.75, "final-state_part_in_r²SCAN_eV": -2.02}], "in_r²SCAN": {"bader_charge_without_and_with_the_hole_e": [-1.32, -1.21], "species'_gain_of_bader_electrons_with_the_hole": 0.39, "correction_for_the_hole's_images_already_included_eV": 2.75}}, {"line": "C 1s", "atom": "C3", "which_is": "C in IMe, bonded to 3 H and N", "atoms_like_it_with_itself": 2, "bond_lengths_ang": {"H": [1.09, 1.09, 1.09], "N": [1.46]}, "height_over_the_clean_face's_outermost_heavy_atom_ang": 1.9, "binding_energy_eV": {"r²SCAN": 291.67, "HSE06": 291.7, "PBEsol": 291.5}, "shifts": [{"from": "free IMe's C bonded to 3 H and N", "eV": {"r²SCAN": -0.08, "HSE06": -0.07, "PBEsol": -0.23}, "initial-state_part_in_r²SCAN_eV": 1.75, "final-state_part_in_r²SCAN_eV": -1.83}], "in_r²SCAN": {"bader_charge_without_and_with_the_hole_e": [0.34, -0.76], "species'_gain_of_bader_electrons_with_the_hole": 0.18, "correction_for_the_hole's_images_already_included_eV": 2.73}}, {"line": "C 1s", "atom": "C4", "which_is": "C in IMe, bonded to H, C and N", "atoms_like_it_with_itself": 2, "bond_lengths_ang": {"H": [1.08], "C": [1.36], "N": [1.37]}, "height_over_the_clean_face's_outermost_heavy_atom_ang": 4.0, "doubt": "Its energy was slow to settle, probably as electrons drifted into a level that the hole pulls down. So every functional's value may include some or all of that transfer, and a measured line may be split, or lie higher. ", "binding_energy_eV": {"r²SCAN": 291.66, "HSE06": 291.75, "PBEsol": 291.6}, "shifts": [{"from": "free IMe's C bonded to H, C and N", "eV": {"r²SCAN": 0.77, "HSE06": 0.8, "PBEsol": 0.64}, "initial-state_part_in_r²SCAN_eV": 2.37, "final-state_part_in_r²SCAN_eV": -1.6}], "in_r²SCAN": {"bader_charge_without_and_with_the_hole_e": [0.45, -0.78], "species'_gain_of_bader_electrons_with_the_hole": 0.3, "correction_for_the_hole's_images_already_included_eV": 2.98}}, {"line": "Si 2p3/2", "atom": "Si5", "which_is": "surface Si bonded to H, Si and Ge, and to C of the species", "atoms_like_it_with_itself": 1, "bond_lengths_ang": {"H": [1.5], "Si": [2.37], "Ge": [2.39], "species C": [1.92]}, "height_over_the_clean_face's_outermost_heavy_atom_ang": -0.1, "binding_energy_eV": {"r²SCAN": 104.94, "HSE06": 105.01, "PBEsol": 104.92}, "shifts": [{"from": "the substrate's own line", "eV": {"r²SCAN": 0.98, "HSE06": 1.01, "PBEsol": 0.84}, "initial-state_part_in_r²SCAN_eV": 0.59, "final-state_part_in_r²SCAN_eV": 0.39}], "in_r²SCAN": {"bader_charge_without_and_with_the_hole_e": [1.21, 0.34], "correction_for_the_hole's_images_already_included_eV": 2.43}}, {"line": "Ge 3d5/2", "atom": "Ge6", "which_is": "surface Ge bonded to H and 2 Ge", "atoms_like_it_with_itself": 1, "bond_lengths_ang": {"H": [1.58], "Ge": [2.46, 2.48]}, "height_over_the_clean_face's_outermost_heavy_atom_ang": 0.3, "binding_energy_eV": {"r²SCAN": 32.85, "HSE06": 32.89, "PBEsol": 32.97}, "shifts": [{"from": "the substrate's own line", "eV": {"r²SCAN": -0.79, "HSE06": -0.79, "PBEsol": -0.72}, "initial-state_part_in_r²SCAN_eV": -0.93, "final-state_part_in_r²SCAN_eV": 0.14}], "in_r²SCAN": {"bader_charge_without_and_with_the_hole_e": [0.17, 0.04], "correction_for_the_hole's_images_already_included_eV": 2.38}}], "agreement_of_the_functionals": {"shifts_whose_sign_they_agree_on": 5, "shifts_whose_sign_they_disagree_on": 0, "other_shifts_within_0.1_eV_of_zero_in_one_or_more": 1, "their_mean_span": "0.17 eV, or 20% of the shifts' mean size"}, "clean_face's_top_atoms'_binding_energies_in_r²SCAN_eV": ["Ge bonded to H, 2 Ge and Si, 0.0 Å deep: 33.85", "Si bonded to H and 3 Ge, 0.0 Å deep: 104.17", "Ge bonded to H, 2 Si and Ge, 0.0 Å deep: 33.84", "Ge bonded to H and 3 Si, 0.0 Å deep: 33.86", "Si bonded to H, Si and 2 Ge, 0.1 Å deep: 104.14", "Si bonded to H, 2 Si and Ge, 0.1 Å deep: 104.13", "Ge bonded to Si and 3 Ge, 1.2 Å deep: 33.63", "Si bonded to Si and 3 Ge, 1.3 Å deep: 103.95"], "structure": {"about": "In Å, with z along the outward normal. The atoms with lines are numbered, and the rest of the species and the slab's nearest atoms follow.", "cell_ang": [[11.067, 0.0, 0.0], [0.0, 11.067, 0.0], [0.0, 0.0, 25.0]], "atoms": ["C1 0.00 0.00 0.00", "N2 0.22 1.16 0.66", "C3 0.09 2.51 0.11", "C4 0.34 -0.42 2.17", "Si5 -0.34 -0.03 -1.89", "Ge6 2.33 -2.60 -1.50", "C 0.44 0.92 1.99", "N 0.06 -0.96 0.94", "C -0.19 -2.38 0.76", "H -0.96 2.82 0.16", "H 0.71 3.18 0.69", "H 0.42 2.52 -0.92", "H 0.65 1.72 2.69", "H 0.45 -1.03 3.05", "H 0.68 -2.95 1.07", "H -1.07 -2.67 1.33", "H -0.36 -2.58 -0.30", "H -1.41 1.03 -1.84", "H 3.31 -3.59 -0.75", "H -3.05 -8.34 -0.45", "Si 1.34 1.05 -3.16", "Ge -1.49 -1.77 -3.06", "Ge 3.96 -1.69 -3.10", "Ge 1.29 -4.32 -2.96", "H 2.84 2.29 -0.44", "H -2.89 -3.35 -0.44", "H -0.38 -5.75 -0.50", "Ge -2.44 -3.69 -1.88", "Ge 3.20 1.92 -1.89", "Si -0.63 -5.34 -1.93", "Ge -3.41 -8.00 -1.92", "Si -1.56 -7.10 -3.17", "Si -0.09 2.52 -4.40"]}, "run_times": ["the ground state of a slab in VASP, in PBEsol and then r²SCAN, with its answer to a field (95 atoms): 1,130 s on 16 vCPUs (AMD EPYC).", "the ground state of a slab in VASP, in PBEsol and then r²SCAN and then HSE06 (95 atoms): 1,688 s on 16 vCPUs (AMD EPYC).", "a core hole of a slab in VASP, in PBEsol and then r²SCAN, 6 runs (95 atoms): 431 to 888 s each on 16 vCPUs (AMD EPYC, Intel Xeon).", "a core hole of a slab in VASP, in PBEsol and then r²SCAN and then HSE06, 6 runs (95 atoms): 871 to 1,632 s each on 16 vCPUs (AMD EPYC, Intel Xeon).", "a core hole of a slab in VASP, in r²SCAN (95 atoms): 792 s on 16 vCPUs (AMD EPYC).", "a core hole of a slab in VASP, in r²SCAN and then HSE06 (95 atoms): 1,251 s on 16 vCPUs (AMD EPYC)."]}